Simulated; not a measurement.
{"formula": "BaCuTe2O7", "space_group": "Ama2", "property": "refractive index and optical absorption", "method": {"name": "r²SCAN by independent particles, moved to HSE06's gap, without excitons, local fields, phonons or spin–orbit coupling", "program": "dft", "known_error": "We have no test on magnets, and in our tests on 54 other crystals with direct gaps over 1.2 eV, it missed the refractive index measured below the gap by 3% on average."}, "notes": ["The onsets share the error of HSE06's gap. In our tests on nine magnetic oxides of copper, HSE06's gap was always wider than the measured one, by 1.4 eV on average.", "The remaining notes are on the crystal's structure and ground state.", "r²SCAN can choose the wrong magnetic order, or give one to a crystal that really has none."], "caution": "Some of these results are doubtful; see the notes after them.", "structure": {"cell": {"a": 5.492, "b": 15.6, "c": 7.226}, "sites": [["Ba", "4b", 0.25, 0.2094, 0], ["Cu", "4b", 0.25, 0.1317, 0.4908], ["Te", "4b", 0.25, 0.4224, 0.7407], ["Te", "4b", 0.25, 0.4289, 0.2448], ["O", "4a", 0, 0, 0.1331], ["O", "4b", 0.25, 0.3665, 0.4991], ["O", "4b", 0.25, 0.4811, 0.9738], ["O", "8c", 0.0023, 0.3435, 0.8109], ["O", "8c", 0.0073, 0.1449, 0.6879]], "relaxed_in": "r²SCAN", "starting_structure": "a measured one from the Crystallography Open Database"}, "values": {"refractive_index_at_long_wavelengths": 1.98, "electronic_permittivity": 3.94, "refractive_index_at_589_nm": 2.04, "refractive_index_at_589_nm_by_polarisation": {"along a": 2.11, "along b": 1.91, "along c": 2.08}, "birefringence_at_long_wavelengths": 0.165, "birefringence_at_589_nm": 0.205, "abbe_number": 25, "onset_of_direct_absorption_at_1_per_μm_eV": 3.75, "onset_above_band_gap_eV": 0.1, "onset_of_direct_absorption_at_10_per_μm_eV": 3.79, "direct_absorption_at_589_nm_per_μm": 0, "efficiency_of_an_ideal_solar_cell_0.5_μm_thick_by_direct_absorption_percent": 0.4}, "ground_state": {"method": "r²SCAN", "program": "dft", "energy_above_hull_meV_per_atom": 0, "magnetic_order": "antiferromagnetic"}, "notes_on_the_results": {"notes": ["Every transition is moved up by 1.97 eV, which makes the least direct gap 3.75 eV, as in HSE06. The band gap in HSE06 is 3.65 eV, and without phonons nothing is absorbed between the two.", "The transition across r²SCAN's least direct gap is forbidden or nearly so: its Kane energy 2|p|²/m is under 0.01 eV. No transition at that point up to 3.0 eV higher has a mean Kane energy of 1 eV. But absorption is strong just above that gap, so the transition across the least direct gap doesn't describe the edge.", "Some polarisation reaches 1 per μm at 3.75 eV, and at 3.91 eV all of them do, a spread of 0.16 eV. By axis, it is first reached at 3.75 eV along a, 3.91 eV along b and 3.84 eV along c.", "Up to 11 eV, the mean ε₂, smoothed, has peaks of 2.0 at 3.9 eV, 2.9 at 5.8 eV, 3.0 at 6.8 eV and 3.4 at 8.8 eV.", "The shift exceeds the gap that it corrects, so the strength of the absorption near the edge is uncertain. Where that absorption is strong, the index is uncertain too, even at long wavelengths. In a magnet one shift for all transitions is crude, and those within an ion's own shell, which colour many such crystals, are missing. If p, d or f levels of Te form a band edge, spin–orbit coupling mixes them, which can brighten a weak or forbidden transition, though not one that parity forbids, and can shrink the spread between polarisations.", "The order of its spins splits polarisations that the given structure makes alike, so the spread of the onsets is unsure, and the birefringence may owe something to that order.", "The remaining notes are on the crystal's structure and ground state.", "Without a U, the gap in r²SCAN of a compound with moments on an open d shell can be several times too narrow."]}, "run_times": {"this_property": ["HSE06 single point with band energies (44 atoms, 18 k-points, bands at 3 k-points, spin-polarised): 2.6 min on 32 vCPUs (AMD EPYC).", "r²SCAN single point with independent-particle optics, 2 runs (44 atoms, 60 k-points, spin-polarised): 3.2 min (1 k-point for the optics, 83 empty bands) and 61 min (152 empty bands) on 16 vCPUs (AMD EPYC).", "Together these used 19 vCPU-hours."]}}